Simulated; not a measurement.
{"formula": "OsSe2", "space_group": "Pa-3", "property": "optical response and colour of a metal", "method": {"name": "r²SCAN", "program": "dft", "known_error": "In our tests on 21 metals, its reflectance near 633 nm missed the measured one by 4 percentage points in the median, but by 19 to 28 in copper, TiN and AuAl₂, and in an earlier test by 38 in VN."}, "notes": ["The spectrum is that of independent particles, without local fields or spin–orbit coupling. The free electrons' damping isn't calculated, but taken as 0.1 eV. The transitions between bands are smeared by 0.1 eV, and their lifetimes, which would smooth peaks and dips, are left out.", "A reflectance is a flat surface's at normal incidence, and the colour is that of its mirror reflection in daylight. They and ε are means over polarisations. The film is free-standing and has that mean ε, and the sunlight is AM1.5G. The sphere is far smaller than the wavelength, and a value for a range is a mean over photon energy."], "caution": "Some of these results are doubtful; see the notes after them.", "values": {"unscreened_plasma_energy_of_free_electrons_eV": null, "lowest_plasmon_eV": null, "interband_onset_eV": 1.4, "reflectance_percent": {"450 nm": 46, "550 nm": 47, "633 nm": 45, "650 nm": 45}, "permittivity_at_633_nm": {"ε1": 24, "ε2": 7.0}, "interband_ε2": {"0.5 eV": 0.85, "0.75 eV": 0.71, "1 eV": 0.76, "1.25 eV": 0.81, "1.5 eV": 1.5, "2 eV": 7.6, "3 eV": 16, "5 eV": 14}, "colour_CIELAB": {"L*": 74, "a*": -3, "b*": 1, "C*": 3}, "sunlight_absorbed_by_an_opaque_piece_percent": 57, "daylight_through_a_10_nm_film_percent": 25, "absorption_of_a_small_sphere_in_water_um2_per_um3": {"400 to 700 nm": 4.9, "700 to 1350 nm": 0.39}, "mean_interband_ε2_from_800_to_2500_nm": 0.86}, "structure": {"cell": {"a": 5.976}, "sites": [["Os", "4a", 0, 0, 0], ["Se", "8c", 0.3784, 0.3784, 0.3784]], "relaxed_in": "r²SCAN", "starting_structure": "a measured one from the Crystallography Open Database"}, "ground_state": {"method": "r²SCAN", "program": "dft", "energy_above_hull_meV_per_atom": 0, "magnetic_order": "none"}, "notes_on_the_results": {"notes": ["In this method it is a semimetal, whose few free carriers depend on how the Fermi level is smeared. Their plasma energy comes out about 0.3 eV, which is too rough to count as a value, and the plasmon gets none either.", "Up to 8 eV, the mean ε₂ of the transitions between bands has local peaks of 23 at 3.5 eV, 13 at 5.6 eV and 10 at 7.0 eV. It first reaches 1 at 1.40 eV.", "The absorption of a small sphere of it in water has no strong, clear peak between 0.5 and 5 eV, but rises to 37 μm² per μm³ by 5 eV. The sphere's plasmon needs ε₁ near −3.5 and a small ε₂.", "The remaining notes are on the crystal's structure and ground state.", "The ground state's bands, in r²SCAN, touch or overlap only slightly, and that functional can close a real gap.", "Spin–orbit coupling takes the ground state's density of states at the Fermi level from 0.02 to 0.20 per eV per atom."]}, "run_times": {"this_property": ["r²SCAN single point with independent-particle optics (12 atoms, 250 k-points, 83 empty bands): 22 min on 4 vCPUs (AMD EPYC)."]}}